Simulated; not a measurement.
{"formula": "Ca2MoO5", "space_group": "C2", "property": "Raman spectrum", "method": {"name": "harmonic modes at Γ, from force constants, Born charges and Raman tensors by perturbation theory in r²SCAN, with Placzek's formula for a powder's areas at 532 nm and 300 K, off resonance", "program": "The DFT code, with our own scripts for the modes, their symmetries and their areas", "known_error": "In our tests on 40 insulators, half of 110 measured Raman lines were met within 1.4%, and nine in ten within 7%; the line of largest area was the one that is measured strongest in 8 of 10 crystals (whose spectra we took from memory), and no efficiency was set against a measured one."}, "notes": ["Strongest means of largest area. Widths aren't calculated, and a narrow line may stand taller.", "Only a few kinds of bond are examined in naming a mode's motion, so it may also stretch others.", "The remaining notes are on the crystal's structure and ground state.", "In a wide-gap oxide of Ti, V, Nb, Ta, Mo or W, the gap in r²SCAN is typically 0 to 15% below the measured edge of absorption, by our tests."], "values": {"lines_allowed_by_symmetry": 21, "strongest_line_cm-1": 818, "strongest_line_percent_of_area": 30, "strongest_line_efficiency_1e-9_per_cm_per_sr": 180, "total_efficiency_1e-9_per_cm_per_sr": 600, "lines": [{"frequency_cm-1": 164, "symmetry": "A", "area_percent_of_strongest": 15, "kinetic_energy_and_motion": "O 44%, Ca 43%"}, {"frequency_cm-1": 185, "symmetry": "B", "area_percent_of_strongest": 3, "kinetic_energy_and_motion": "O 48%, Ca 47%"}, {"frequency_cm-1": 194, "symmetry": "B", "area_percent_of_strongest": 4, "kinetic_energy_and_motion": "Ca 58%, O 37%"}, {"frequency_cm-1": 216, "symmetry": "A", "area_percent_of_strongest": 11, "kinetic_energy_and_motion": "Ca 77%, O 23%"}, {"frequency_cm-1": 219, "symmetry": "B", "area_percent_of_strongest": 10, "kinetic_energy_and_motion": "O 49%, Ca 41%"}, {"frequency_cm-1": 249, "symmetry": "A", "area_percent_of_strongest": 20, "kinetic_energy_and_motion": "O 65%, Ca 32%"}, {"frequency_cm-1": 254, "symmetry": "B", "area_percent_of_strongest": 4, "kinetic_energy_and_motion": "Ca 46%, O 45%"}, {"frequency_cm-1": 272, "symmetry": "A", "area_percent_of_strongest": 7, "kinetic_energy_and_motion": "O 48%, Ca 37%, Mo 15%"}, {"frequency_cm-1": 295, "symmetry": "A", "area_percent_of_strongest": 15, "kinetic_energy_and_motion": "Ca 67%, O 24%"}, {"frequency_cm-1": 313, "symmetry": "B", "area_percent_of_strongest": 8, "kinetic_energy_and_motion": "O 97%; bends MoO₅ groups"}, {"frequency_cm-1": 326, "symmetry": "B", "area_percent_of_strongest": 2, "kinetic_energy_and_motion": "O 67%, Ca 29%"}, {"frequency_cm-1": 381, "symmetry": "B", "area_percent_of_strongest": "<1", "kinetic_energy_and_motion": "O 62%, Mo 31%; bends MoO₅ groups"}, {"frequency_cm-1": 390, "symmetry": "B", "area_percent_of_strongest": 3, "kinetic_energy_and_motion": "O 70%, Mo 29%; bends MoO₅ groups"}, {"frequency_cm-1": 405, "symmetry": "A", "area_percent_of_strongest": 6, "kinetic_energy_and_motion": "O 78%; bends MoO₅ groups"}, {"frequency_cm-1": 425, "symmetry": "B", "area_percent_of_strongest": 49, "kinetic_energy_and_motion": "O 90%; bends MoO₅ groups"}, {"frequency_cm-1": 482, "symmetry": "A", "area_percent_of_strongest": 30, "kinetic_energy_and_motion": "O 100%; bends MoO₅ groups"}, {"frequency_cm-1": 579, "symmetry": "B", "area_percent_of_strongest": 1, "kinetic_energy_and_motion": "O 85%; stretches Mo–O antisymmetrically"}, {"frequency_cm-1": 592, "symmetry": "A", "area_percent_of_strongest": 20, "kinetic_energy_and_motion": "O 99%; stretches Mo–O antisymmetrically"}, {"frequency_cm-1": 623, "symmetry": "B", "area_percent_of_strongest": "<1", "kinetic_energy_and_motion": "O 87%; stretches Mo–O antisymmetrically"}, {"frequency_cm-1": 754, "symmetry": "A", "area_percent_of_strongest": 21, "kinetic_energy_and_motion": "O 89%; stretches Mo–O antisymmetrically"}, {"frequency_cm-1": 818, "symmetry": "A", "area_percent_of_strongest": 100, "kinetic_energy_and_motion": "O 98%; stretches Mo–O symmetrically"}], "optical_modes_by_where_symmetry_allows_them": {"Raman and infrared": "10A + 11B"}, "mean_electronic_permittivity": 3.54}, "structure": {"cell": {"a": 10.414, "b": 4.339, "c": 6.45, "beta": 124.41}, "sites": [["Ca", "4c", 0.1963, 0, 0.7431], ["Mo", "2a", 0, 0.0648, 0], ["O", "2a", 0, 0.4727, 0], ["O", "4c", 0.0454, 0.9758, 0.318], ["O", "4c", 0.2134, 0.9985, 0.1276]], "relaxed_in": "r²SCAN", "starting_structure": "a calculated one from the Alexandria database"}, "ground_state": {"method": "r²SCAN", "program": "dft", "energy_above_hull_meV_per_atom": 71, "magnetic_order": "none"}, "notes_on_the_results": {"notes": ["In the vibration at 818 cm⁻¹, with the largest move of an atom taken as 0.1 Å, the first-order changes of length include +0.04 to +0.11 Å for Mo–O (1.77 to 1.91 Å long, and changing most at 1.77) and −0.06 to 0.00 Å for Ca–O (2.27 to 2.62 Å long, and changing most at 2.27).", "For the three strongest lines, the sites with at least 15% of the kinetic energy are: O1 (45%), O2 (36%) and O3 (18%) in the A line at 818 cm⁻¹; O3 (79%) in the B line at 425 cm⁻¹; O2 (51%) and O3 (49%) in the A line at 482 cm⁻¹. An element's sites are numbered in the structure's order.", "Polar modes are given at their transverse frequencies, with only the Raman area that is scattered within about 15 cm⁻¹ of those. Their longitudinal and oblique waves scatter at other frequencies, up to 869 cm⁻¹, and are left out of the lines, the total and the shares.", "A separate calculation of its harmonic spectrum, by frozen waves, found no imaginary mode at its own wavevectors."]}, "run_times": {"this_property": ["r²SCAN DFPT Γ-point phonons, permittivity and Born charges with their ground state (8 atoms, 72 k-points, further k-points of its own for the field's response): 10 s on 16 vCPUs (AMD EPYC).", "r²SCAN DFPT Raman tensors and χ⁽²⁾ with their ground state (8 atoms, 48 k-points, further k-points of its own for the field's response): 23 s on 16 vCPUs (AMD EPYC).", "Together these used 8.8 vCPU-minutes."]}}